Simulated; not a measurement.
{"material": "amorphous Si₉₅Ba₅ oxide", "family": "silicate glasses and oxynitrides", "design": {"base": "Si", "second": "Ba", "second_percent": 5, "third": null, "third_percent": 0, "fourth": null, "fourth_percent": 0, "nitrogen": 0}, "nominal_atomic_percent": {"Ba": 1.69, "O": 66.1, "Si": 32.2}, "method": "One cell of this glass, which learned potentials quenched from the melt and DFT then relaxed. One cell's values scatter about the glass's. Springs kept the hot anions from pairing. So fast a quench leaves more disorder than a real glass has, and the composition may really crystallise or unmix. VASP then calculated the cells in r²SCAN+rVV10 at one k-point, without spin. A cell counts as relaxed if no force is over 0.15 eV/Å. A learned potential proposes how the ions follow a strain or a field, and directions in which it slides are pinned. That can leave one cell's modulus a fifth too high. The moduli are Voigt's averages, an upper bound. Neighbours are counted within 1.32 times the cation's usual distance to its three nearest anions, and their means are over the cations. The mean bond length averages each kind of bond's median. The formation energy is from the elements' crystals and molecules, whose runs had their own cutoff and k-meshes, with no correction. The electrons' responses are plain r²SCAN's. The spectrum is of independent electrons on a finer mesh, with the empty bands raised by HSE06's shift. Tauc's line is fitted where α is 30,000 to 200,000 per cm, and no gap is given where it ends well below the cells' lowest transitions. The index is at 633 nm, from ε∞ in a finite field, with that spectrum's dispersion.", "check_against_measurements": {"summary": "Against measurements on dense films and bulk glasses of oxides and oxynitrides, this method's mean error, and its root-mean-square error in a change, were: density 1% low and 5% (45 cases); Young's modulus 18% low and 21% (29 cases); index 1% high and 3% (34 cases); dielectric constant κ 3% low and 37% (76 cases); Tauc gap 13% low and 23% (31 cases, and 1 with no value). Over amorphous materials of all sorts, they were 1% high and 2% for 50 bond lengths, and 1% high and 13% for 53 coordination numbers. No formation energy or thermal conductivity was compared.", "properties": {"density": {"bar": "met", "least_change_taken_as_resolved": "12%"}, "Young's modulus": {"bar": "missed, with an error in a change of 21% (23% among films), against a bar of 11% and 64% for predicting no change", "least_change_taken_as_resolved": "26%"}, "refractive index": {"bar": "missed, with an error in a change of 4.1% among films, against a bar of 3.5% and 19% for predicting no change", "least_change_taken_as_resolved": "7%"}, "dielectric constant κ": {"bar": "missed, with an error in a change of 37% (45% among films), against a bar of 15% and 90% for predicting no change", "least_change_taken_as_resolved": "45%"}, "Tauc gap": {"bar": "missed, with an error in a change of 23%, against a bar of 9% and 39% for predicting no change", "least_change_taken_as_resolved": "26%"}, "mean bond length": {"bar": "missed, with an error in a change of 2.7% among films, against a bar of 2% and 22% for predicting no change", "least_change_taken_as_resolved": "4%"}, "mean coordination number": {"bar": "missed, with an error in a change of 13% (15% among films), against a bar of 10% and 69% for predicting no change", "least_change_taken_as_resolved": "17%"}}}, "atoms_in_the_cell": {"Ba": 2, "O": 66, "Si": 32}, "density_g_per_cm3": 2.386, "youngs_modulus_gpa": 46.343, "mean_coordination": 4.0, "mean_bond_length_angstrom": 1.679, "formation_energy_ev_per_atom": -2.983, "static_dielectric_constant": 4.25, "refractive_index": 1.476, "tauc_gap_ev": 7.184, "bulk_modulus_gpa": 30.089, "shear_modulus_gpa": 18.637, "electronic_dielectric_constant": 2.153, "hse06_gap_between_levels_at_gamma_ev": 5.347, "failures": [], "structure_from_the_learned_potential": {"cubic_cell_side_angstrom": 11.603, "positions_angstrom": {"Ba": [[7.658, 4.979, 9.571], [5.364, 6.906, 6.594]], "O": [[4.819, 7.805, 1.233], [7.59, 6.132, 6.86], [6.848, 8.912, 2.411], [2.833, 6.186, 9.363], [6.758, 3.376, 11.118], [0.842, 4.529, 6.204], [9.691, 7.466, 7.581], [4.486, 2.914, 4.052], [5.119, 5.102, 8.594], [5.492, 1.064, 11.537], [2.216, 9.534, 10.064], [7.814, 11.363, 2.935], [1.474, 0.2, 8.89], [10.166, 2.461, 2.908], [9.1, 9.269, 3.784], [2.656, 0.22, 3.45], [9.074, 6.088, 11.393], [2.881, 10.084, 7.583], [11.507, 8.13, 3.873], [0.58, 4.921, 9.844], [2.846, 4.897, 4.4], [9.634, 7.197, 2.257], [1.891, 2.49, 4.486], [6.911, 2.128, 4.581], [3.189, 5.306, 6.94], [6.669, 9.847, 4.767], [8.302, 2.188, 6.989], [10.165, 0.131, 1.781], [1.095, 7.292, 10.957], [10.703, 0.792, 7.622], [8.302, 10.411, 0.636], [5.261, 0.495, 3.332], [5.577, 9.348, 7.131], [6.091, 2.602, 2.014], [9.337, 6.993, 4.952], [4.212, 10.734, 5.301], [4.067, 9.723, 2.814], [11.506, 9.549, 11.384], [4.029, 11.408, 9.62], [0.266, 2.41, 9.329], [7.164, 6.43, 1.619], [4.513, 10.27, 0.302], [2.711, 3.611, 8.955], [9.0, 0.545, 5.468], [2.332, 8.929, 0.983], [0.127, 4.183, 1.663], [1.724, 6.921, 5.435], [0.024, 8.724, 6.398], [10.879, 4.659, 4.109], [10.713, 2.642, 5.838], [0.576, 7.058, 8.351], [1.775, 3.152, 11.367], [1.864, 0.264, 5.913], [9.108, 4.696, 2.103], [8.009, 1.401, 0.804], [6.413, 0.285, 6.389], [9.936, 5.042, 6.579], [9.007, 9.522, 10.046], [6.976, 8.335, 11.409], [2.647, 3.45, 2.171], [2.068, 9.391, 5.04], [0.743, 1.65, 1.645], [10.714, 0.048, 10.074], [11.163, 9.419, 8.785], [0.106, 0.561, 3.922], [6.534, 10.629, 10.228]], "Si": [[1.368, 8.845, 11.276], [3.912, 9.154, 1.29], [2.996, 3.435, 3.742], [2.106, 5.394, 5.757], [9.075, 6.431, 6.459], [7.549, 1.286, 5.804], [11.124, 8.147, 7.812], [5.153, 11.282, 10.807], [11.6, 0.859, 8.979], [3.559, 4.964, 8.541], [2.675, 10.479, 6.061], [1.314, 3.136, 1.294], [10.959, 4.221, 5.662], [2.66, 10.729, 9.081], [1.577, 0.916, 4.449], [10.543, 10.03, 10.148], [7.673, 9.718, 10.942], [6.588, 2.186, 0.49], [9.784, 1.538, 6.536], [5.861, 10.405, 6.047], [9.89, 7.856, 3.696], [4.067, 11.097, 3.605], [11.079, 1.183, 2.551], [6.462, 7.827, 1.273], [0.891, 8.262, 5.135], [5.733, 2.06, 3.458], [8.566, 0.102, 1.532], [1.351, 3.496, 9.85], [7.632, 9.84, 3.462], [10.442, 4.04, 2.667], [1.255, 6.376, 9.647], [8.782, 6.108, 1.322]]}}, "structure_relaxed_by_dft": {"cubic_cell_side_angstrom": 11.577, "positions_angstrom": {"Ba": [[7.654, 5.002, 9.529], [5.359, 6.939, 6.582]], "O": [[4.796, 7.778, 1.222], [7.576, 6.147, 6.855], [6.815, 8.882, 2.419], [2.857, 6.174, 9.377], [6.77, 3.381, 11.08], [0.851, 4.513, 6.212], [9.704, 7.441, 7.581], [4.43, 2.844, 4.026], [5.138, 5.105, 8.557], [5.487, 1.063, 11.518], [2.206, 9.505, 10.062], [7.786, 11.343, 2.933], [1.463, 0.194, 8.883], [10.15, 2.431, 2.907], [9.074, 9.257, 3.781], [2.666, 0.225, 3.454], [9.053, 6.086, 11.367], [2.868, 10.045, 7.581], [11.49, 8.151, 3.835], [0.581, 4.924, 9.793], [2.824, 4.866, 4.395], [9.599, 7.175, 2.261], [1.825, 2.483, 4.443], [6.886, 2.158, 4.574], [3.186, 5.348, 6.93], [6.648, 9.824, 4.777], [8.298, 2.194, 6.973], [10.141, 0.103, 1.762], [1.076, 7.278, 10.936], [10.674, 0.745, 7.588], [8.253, 10.376, 0.642], [5.278, 0.469, 3.326], [5.585, 9.363, 7.172], [6.084, 2.599, 2.006], [9.359, 6.989, 4.956], [4.214, 10.711, 5.31], [4.065, 9.683, 2.832], [11.466, 9.54, 11.383], [4.009, 11.386, 9.611], [0.249, 2.417, 9.251], [7.14, 6.403, 1.63], [4.504, 10.252, 0.325], [2.71, 3.615, 8.905], [8.964, 0.543, 5.436], [2.313, 8.915, 1.009], [0.116, 4.148, 1.636], [1.69, 6.905, 5.402], [0.03, 8.739, 6.371], [10.875, 4.633, 4.096], [10.707, 2.617, 5.825], [0.641, 7.077, 8.309], [1.744, 3.113, 11.305], [1.867, 0.27, 5.915], [9.085, 4.672, 2.104], [7.998, 1.398, 0.794], [6.383, 0.316, 6.374], [9.91, 5.017, 6.561], [8.981, 9.51, 10.02], [6.95, 8.304, 11.379], [2.636, 3.439, 2.138], [2.087, 9.377, 5.023], [0.75, 1.616, 1.641], [10.679, 0.065, 10.061], [11.151, 9.408, 8.78], [0.098, 0.504, 3.915], [6.506, 10.597, 10.197]], "Si": [[1.352, 8.828, 11.274], [3.896, 9.131, 1.302], [2.959, 3.412, 3.716], [2.1, 5.392, 5.747], [9.071, 6.421, 6.454], [7.525, 1.309, 5.79], [11.13, 8.147, 7.791], [5.135, 11.258, 10.791], [11.565, 0.854, 8.946], [3.573, 4.97, 8.518], [2.675, 10.457, 6.062], [1.307, 3.104, 1.265], [10.948, 4.199, 5.653], [2.647, 10.695, 9.076], [1.562, 0.898, 4.442], [10.516, 10.019, 10.136], [7.644, 9.688, 10.91], [6.582, 2.191, 0.482], [9.767, 1.515, 6.51], [5.853, 10.399, 6.059], [9.878, 7.852, 3.685], [4.071, 11.064, 3.612], [11.057, 1.146, 2.546], [6.438, 7.8, 1.272], [0.892, 8.265, 5.105], [5.716, 2.046, 3.443], [8.54, 0.095, 1.527], [1.34, 3.492, 9.788], [7.603, 9.82, 3.464], [10.422, 4.012, 2.658], [1.271, 6.376, 9.621], [8.757, 6.084, 1.323]]}}, "run_times": ["melt and quench on the learned potential PET-MAD-S 1.6 (with VASP's single points, to correct its pressure), 6 runs (100 to 101 atoms): 7,612 to 9,071 s each on 4 vCPUs (AMD EPYC).", "r²SCAN+rVV10 relaxation in VASP, 6 runs (100 to 101 atoms): 300 to 1,019 s each on 16 vCPUs (AMD EPYC, Intel Xeon).", "r²SCAN response to a field in VASP, 4 runs (100 to 101 atoms): 757 to 1,779 s each on 16 vCPUs (AMD EPYC, Intel Xeon).", "r²SCAN response to a field in VASP (again, by damped steps, as the Born charges had missed their sum rule), 3 runs (100 atoms): 963 to 2,771 s each on 16 vCPUs (AMD EPYC, Intel Xeon).", "r²SCAN+rVV10 force constants in VASP, 4 runs (100 to 101 atoms): 391 to 800 s each on 16 vCPUs (AMD EPYC, Intel Xeon).", "r²SCAN+rVV10 elastic constants in VASP, 6 runs (100 to 101 atoms): 617 to 1,692 s each on 16 vCPUs (AMD EPYC, Intel Xeon).", "HSE06 levels in VASP, 4 runs (100 to 101 atoms): 147 to 265 s each on 16 vCPUs (AMD EPYC).", "r²SCAN optical spectrum in VASP, 4 runs (100 to 101 atoms): 500 to 1,384 s each on 16 vCPUs (AMD EPYC, Intel Xeon)."]}